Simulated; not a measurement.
{"material": "amorphous SiO₂/largely crystalline HfO₂ with an oxide layer of 75% Y and 25% P", "family": "dipole layers between amorphous silica and largely crystalline hafnia", "design": {"dopant": "P", "codopant": "Y", "share": 75}, "added_cations_1e14_per_cm2": {"P": 1.81, "Y": 5.44}, "method": "Learned potentials made this structure. NEP89 quenched the two films, and PET-MAD relaxed them, and then, with every mass set to 25 u, melted the middle of the stack at 5000 K, held it at 3200 K for 4.5 ps, cooled it to 1400 K in 9 ps and then to 100 K, and relaxed it. r²SCAN at 500 eV (PAW, Γ point, dipole correction) then relaxed it for up to 12 steps, towards 0.12 eV/Å. Atoms tagged 0 stayed where the potentials put them, and those tagged 2 moved as one body. The undoped stacks' and crystalline oxides' values were calculated beforehand in the DFT code, with the same PAW files. A threshold shift is the vacuum step of a blank, which is the same stack with a layer of HfO₂, less this stack's. In trials with P alone, no chain of bonds joined the silica to the hafnia in 3 of 16 cells. The shift of such a cell is that of two separate faces with the oxide between them, and not of a bonded gate stack.", "check_against_measurements": "This method missed its check: for six elements, differences between mean shifts were 0.32 V off, where 0.25 was allowed and predicting no change gives 0.44. That supports a large change's direction, and not its size. The other quantities are unchecked. No measured shift was compared for P. Measured with Y alone, in other stacks: −0.14 V for 0.1 nm of its oxide, and −0.22 V for 0.7 nm (Zheng et al., IEEE Transactions on Electron Devices, 2022).", "limits": "There is no silicon channel, gate metal or fixed charge, and the layer was put at the interface by hand. The potentials have no explicit long-range electrostatics. PET-MAD's energies favour large dipoles more than r²SCAN's do, so it probably exaggerates differences between layers. The slab's free faces can set its gap. The melt's height is fixed by an assumed volume for each oxide, which the added thickness mostly repeats.", "note": "This is one small glass. Its step scatters from glass to glass by 0.6 to 1.2 V, depending on the layer, so only the mean of many is a prediction. A state's shares are as the DFT code divides it among the atoms, and another division would give other shares.", "zero_of_the_shifts": "The blank only adds HfO₂ to HfO₂, which should shift nothing, yet its vacuum step lies 0.26 ± 0.05 V from that of the stack with no layer, for an unknown cause. So the zero of these shifts is unsure by about that much, and those from the blank were mostly more negative than the measured ones.", "threshold_shift_of_all_cells_V": {"mean": -0.339, "standard_error": 0.076, "cells": 128, "mean_from_the_stack_with_no_layer": -0.074}, "r2SCAN": {"vacuum_step_hafnia_less_silica_eV": -1.101, "slab_gap_eV": 4.351, "highest_filled_state_shares": {"Si": 0.0, "O": 0.95, "Hf": 0.05, "P": 0.0, "Y": 0.0}, "lowest_empty_state_shares": {"Si": 0.03, "O": 0.58, "Hf": 0.3, "P": 0.0, "Y": 0.08}, "threshold_shift_V": -0.694, "largest_force_left_eV_per_angstrom": 0.105, "dopants": {"P": {"effective_coordination_number": 3.96, "oxygen_bond_angstrom": 1.539, "share_of_its_oxygens_on_Si": 0.0, "share_of_its_oxygens_on_Hf": 0.5}, "Y": {"effective_coordination_number": 4.54, "oxygen_bond_angstrom": 2.213, "share_of_its_oxygens_on_Si": 0.37, "share_of_its_oxygens_on_Hf": 0.37}}, "Si_O_Si_bridges": 44, "oxygens_on_one_Si": 8, "O_O_bonds": 0}, "structure_from_the_learned_potentials": {"cell_angstrom": [10.5, 10.5, 30.0], "elements": "Si O O Si O O Si O O O O O O O O O O O Si Si O Si O O O O Si Si O O Si O O Si Si O Si O Si Si O O O O Si Si O O O O O O O Si Si O O O Si Si Si O O Si O O O Si O O O Si O O O O Hf O O O O Hf O O O O Hf O O O O O O Hf O Hf O O Hf O O O O Hf Hf Hf Hf Hf O Hf Hf Hf Hf O Hf Hf Hf O Hf O O O O Hf O Hf O O O O O O O O O O Hf O O Hf O Hf O O O O P O Y Y Y O O O O Y Y O O O O P Y O O O", "tags": "0010011010001101100100001001101110110010011110000110110111001001011101011112112111121122221212222122122211212111212211221112211122121222112221121111111111111111111111", "positions_angstrom": [[9.808, 4.388, 6.259], [6.827, 3.411, 8.052], [10.02, 6.946, 12.354], [0.954, 9.727, 6.706], [6.502, 7.398, 5.71], [5.024, 7.015, 10.149], [2.917, 4.371, 9.324], [2.878, 5.903, 8.615], [8.665, 7.495, 10.008], [0.759, 0.532, 5.72], [5.803, 4.938, 6.262], [9.678, 7.114, 7.714], [5.512, 5.207, 12.912], [4.285, 1.414, 11.696], [9.866, 4.404, 7.873], [3.25, 8.444, 9.618], [9.514, 1.154, 12.215], [4.779, 7.23, 7.547], [6.358, 0.833, 6.694], [8.441, 0.251, 11.378], [8.28, 4.0, 5.864], [10.03, 7.358, 6.151], [0.396, 3.266, 5.766], [7.738, 0.859, 7.593], [6.319, 4.15, 10.614], [0.888, 8.255, 6.025], [6.811, 3.658, 6.456], [4.832, 8.662, 13.855], [5.4, 9.779, 10.393], [4.859, 0.7, 7.41], [10.448, 4.079, 9.314], [2.966, 5.892, 13.003], [7.695, 3.704, 12.968], [3.263, 0.778, 7.844], [5.833, 3.32, 9.318], [2.874, 3.617, 10.853], [3.914, 7.117, 8.89], [10.159, 9.804, 7.728], [5.602, 0.799, 10.908], [6.037, 6.415, 6.905], [4.265, 3.652, 8.871], [0.278, 3.26, 12.768], [5.862, 1.753, 9.653], [1.478, 3.888, 8.859], [4.3, 5.746, 13.86], [0.844, 1.93, 6.571], [7.196, 6.24, 8.064], [6.655, 10.052, 5.713], [10.175, 5.834, 5.584], [1.563, 1.42, 11.44], [10.141, 5.31, 10.394], [2.39, 1.992, 7.134], [4.255, 8.492, 12.314], [2.972, 1.926, 10.842], [7.415, 8.677, 6.107], [8.507, 9.271, 11.9], [10.068, 2.808, 10.234], [3.132, 1.14, 9.422], [9.21, 0.554, 8.24], [8.287, 7.394, 8.482], [0.128, 2.16, 11.626], [6.299, 2.237, 5.849], [8.869, 8.301, 5.463], [4.5, 8.477, 10.743], [10.222, 1.77, 7.771], [7.736, 6.024, 11.827], [6.966, 0.866, 11.766], [6.792, 4.679, 12.101], [7.6, 8.695, 7.75], [8.891, 0.364, 9.812], [2.43, 9.941, 7.374], [9.148, 6.432, 11.109], [9.818, 2.669, 20.241], [0.158, 4.955, 14.686], [6.237, 5.916, 20.832], [6.267, 9.05, 24.526], [4.347, 3.785, 16.799], [4.073, 1.985, 16.058], [2.768, 9.053, 24.528], [2.151, 3.789, 17.19], [9.729, 9.199, 14.833], [9.567, 9.329, 19.349], [4.064, 9.824, 14.625], [4.513, 6.647, 22.523], [9.685, 7.863, 20.673], [4.43, 0.362, 18.872], [4.512, 2.649, 24.1], [9.765, 6.611, 24.484], [1.015, 9.372, 22.714], [2.765, 3.798, 24.537], [10.215, 1.884, 16.173], [6.263, 1.356, 24.47], [4.025, 5.614, 18.624], [2.766, 10.487, 22.994], [1.007, 1.402, 22.515], [6.267, 10.488, 22.998], [4.511, 1.397, 22.514], [2.784, 7.953, 20.642], [9.766, 10.491, 23.0], [9.767, 9.055, 24.532], [9.777, 5.451, 20.938], [4.516, 9.37, 22.708], [8.015, 1.4, 22.518], [4.517, 7.903, 24.104], [0.94, 1.588, 20.451], [7.986, 1.865, 20.433], [1.013, 2.649, 24.104], [2.606, 4.325, 19.198], [6.26, 3.798, 24.527], [0.974, 6.899, 20.432], [8.145, 6.468, 20.374], [8.506, 1.077, 16.937], [8.018, 7.904, 24.105], [7.986, 5.252, 18.688], [6.263, 5.238, 23.003], [2.764, 5.239, 23.01], [4.421, 6.68, 20.28], [9.924, 0.113, 20.857], [1.016, 7.906, 24.109], [9.763, 1.359, 24.475], [9.604, 9.711, 17.228], [2.739, 0.204, 20.909], [4.232, 3.055, 18.726], [9.765, 5.241, 23.011], [8.018, 6.65, 22.522], [2.847, 9.517, 19.36], [1.502, 0.757, 18.668], [6.279, 0.232, 20.766], [8.016, 4.124, 22.717], [8.019, 9.372, 22.712], [2.743, 5.485, 20.901], [2.766, 6.61, 24.481], [6.636, 10.387, 17.038], [2.761, 1.356, 24.465], [1.014, 4.125, 22.722], [6.268, 6.608, 24.475], [6.246, 9.765, 18.934], [7.696, 8.279, 19.263], [4.511, 4.121, 22.712], [8.013, 2.652, 24.104], [9.763, 3.8, 24.537], [4.545, 1.819, 20.316], [2.566, 2.789, 20.549], [1.011, 6.652, 22.527], [7.625, 1.716, 15.312], [0.192, 7.548, 16.458], [0.048, 9.03, 16.118], [8.806, 4.466, 16.495], [8.354, 8.147, 13.551], [0.398, 5.377, 16.727], [1.823, 1.44, 16.626], [6.413, 9.118, 13.956], [0.979, 8.614, 19.071], [6.288, 2.812, 20.49], [4.758, 8.368, 19.151], [9.182, 3.184, 14.432], [1.005, 5.32, 12.799], [1.355, 9.805, 16.12], [4.085, 4.783, 15.135], [4.762, 7.175, 14.493], [1.034, 5.638, 18.86], [7.745, 4.218, 17.594], [5.654, 0.615, 15.237], [8.182, 0.424, 18.982], [7.983, 2.763, 18.127], [6.348, 4.264, 16.983]]}, "structure_after_r2SCAN": {"cell_angstrom": [10.5, 10.5, 30.0], "elements": "Si O O Si O O Si O O O O O O O O O O O Si Si O Si O O O O Si Si O O Si O O Si Si O Si O Si Si O O O O Si Si O O O O O O O Si Si O O O Si Si Si O O Si O O O Si O O O Si O O O O Hf O O O O Hf O O O O Hf O O O O O O Hf O Hf O O Hf O O O O Hf Hf Hf Hf Hf O Hf Hf Hf Hf O Hf Hf Hf O Hf O O O O Hf O Hf O O O O O O O O O O Hf O O Hf O Hf O O O O P O Y Y Y O O O O Y Y O O O O P Y O O O", "tags": "0010011010001101100100001001101110110010011110000110110111001001011101011112112111121122221212222122122211212111212211221112211122121222112221121111111111111111111111", "positions_angstrom": [[9.808, 4.388, 6.259], [6.827, 3.411, 8.052], [9.868, 6.879, 12.406], [0.954, 9.727, 6.706], [6.502, 7.398, 5.71], [4.98, 7.022, 10.182], [2.917, 4.367, 9.34], [2.878, 5.903, 8.615], [8.617, 7.482, 10.021], [0.759, 0.532, 5.72], [5.803, 4.938, 6.262], [9.678, 7.114, 7.714], [5.391, 4.98, 12.884], [4.284, 1.388, 11.698], [9.866, 4.404, 7.873], [3.228, 8.453, 9.578], [9.515, 1.156, 12.222], [4.779, 7.23, 7.547], [6.358, 0.833, 6.694], [8.448, 0.244, 11.378], [8.28, 4.0, 5.864], [10.03, 7.358, 6.151], [0.396, 3.266, 5.766], [7.738, 0.859, 7.593], [6.333, 4.094, 10.593], [0.888, 8.255, 6.025], [6.811, 3.658, 6.456], [4.701, 8.6, 13.826], [5.386, 9.75, 10.441], [4.859, 0.7, 7.41], [10.421, 4.078, 9.324], [2.88, 5.832, 13.05], [7.707, 3.686, 12.942], [3.263, 0.778, 7.844], [5.822, 3.287, 9.304], [2.902, 3.589, 10.848], [3.914, 7.117, 8.89], [10.159, 9.804, 7.728], [5.603, 0.785, 10.908], [6.037, 6.415, 6.905], [4.265, 3.652, 8.871], [0.262, 3.265, 12.761], [5.829, 1.718, 9.627], [1.463, 3.915, 8.896], [4.246, 5.63, 13.848], [0.844, 1.93, 6.571], [7.196, 6.24, 8.064], [6.655, 10.052, 5.713], [10.175, 5.834, 5.584], [1.561, 1.412, 11.446], [10.027, 5.284, 10.392], [2.39, 1.992, 7.134], [4.065, 8.518, 12.299], [2.973, 1.912, 10.846], [7.415, 8.677, 6.107], [8.484, 9.274, 11.926], [10.065, 2.785, 10.224], [3.125, 1.126, 9.423], [9.21, 0.554, 8.24], [8.287, 7.394, 8.482], [0.131, 2.165, 11.623], [6.299, 2.237, 5.849], [8.869, 8.301, 5.463], [4.423, 8.486, 10.75], [10.222, 1.77, 7.771], [7.595, 6.018, 11.811], [6.98, 0.886, 11.729], [6.737, 4.611, 12.095], [7.6, 8.695, 7.75], [8.903, 0.348, 9.813], [2.43, 9.941, 7.374], [9.047, 6.389, 11.122], [9.649, 2.445, 20.218], [0.03, 4.769, 14.798], [6.068, 5.686, 20.821], [6.092, 8.834, 24.529], [4.114, 3.678, 16.828], [3.88, 1.883, 16.044], [2.594, 8.836, 24.531], [1.946, 3.616, 17.208], [9.52, 8.916, 14.868], [9.378, 9.116, 19.36], [3.902, 9.629, 14.74], [4.339, 6.431, 22.526], [9.498, 7.66, 20.691], [4.252, 0.131, 18.851], [4.337, 2.433, 24.103], [9.59, 6.395, 24.488], [0.84, 9.155, 22.717], [2.59, 3.582, 24.54], [10.069, 1.692, 16.188], [6.088, 1.14, 24.473], [3.839, 5.375, 18.616], [2.591, 10.27, 22.997], [0.833, 1.185, 22.518], [6.092, 10.271, 23.0], [4.336, 1.18, 22.517], [2.619, 7.727, 20.647], [9.592, 10.275, 23.003], [9.592, 8.838, 24.535], [9.596, 5.246, 20.937], [4.342, 9.153, 22.712], [7.841, 1.184, 22.521], [4.342, 7.687, 24.107], [0.756, 1.361, 20.456], [7.817, 1.624, 20.438], [0.838, 2.433, 24.108], [2.411, 4.1, 19.232], [6.085, 3.582, 24.53], [0.79, 6.705, 20.455], [7.97, 6.259, 20.372], [8.342, 0.886, 16.928], [7.843, 7.687, 24.108], [7.903, 5.059, 18.636], [6.089, 5.022, 23.006], [2.589, 5.022, 23.013], [4.253, 6.449, 20.277], [9.72, -0.094, 20.865], [0.841, 7.689, 24.112], [9.589, 1.142, 24.478], [9.416, 9.497, 17.236], [2.576, -0.021, 20.904], [4.011, 2.82, 18.725], [9.591, 5.025, 23.014], [7.844, 6.433, 22.525], [2.685, 9.279, 19.367], [1.319, 0.543, 18.67], [6.113, -0.012, 20.758], [7.841, 3.907, 22.72], [7.845, 9.156, 22.715], [2.585, 5.264, 20.909], [2.591, 6.394, 24.484], [6.471, 10.219, 17.023], [2.586, 1.14, 24.468], [0.84, 3.908, 22.725], [6.094, 6.391, 24.478], [6.074, 9.547, 18.916], [7.521, 8.06, 19.254], [4.336, 3.904, 22.715], [7.839, 2.436, 24.107], [9.588, 3.584, 24.54], [4.353, 1.588, 20.303], [2.375, 2.565, 20.576], [0.837, 6.436, 22.53], [7.498, 1.532, 15.284], [0.014, 7.328, 16.536], [-0.142, 8.794, 16.147], [8.536, 4.245, 16.408], [8.115, 8.075, 13.502], [0.109, 5.145, 16.85], [1.675, 1.227, 16.64], [6.239, 9.191, 13.837], [0.797, 8.412, 19.105], [6.108, 2.557, 20.467], [4.604, 8.137, 19.175], [9.094, 2.991, 14.422], [0.874, 5.336, 12.984], [1.149, 9.588, 16.108], [4.02, 4.733, 15.168], [4.853, 7.067, 14.347], [0.864, 5.442, 18.903], [7.553, 4.008, 17.578], [5.471, 0.521, 15.274], [8.003, 0.208, 18.968], [7.819, 2.562, 18.11], [6.122, 4.076, 17.078]]}, "run_times": ["melt and quench of 2 cells with the learned potential PET-MAD, 64 runs (166 atoms): 2,109 to 5,119 s each on 4 vCPUs (AMD EPYC, Intel Xeon).", "r²SCAN relaxation, 128 runs (166 atoms): 110 to 1,414 s each on 16 vCPUs (AMD EPYC, Intel Xeon).", "HSE06 single point, 4 runs (166 atoms): 738 to 1,141 s each on 16 vCPUs (Intel Xeon)."]}